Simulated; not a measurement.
{"formula": "RaSrS2", "space_group": "R-3m", "property": "refractive index and optical absorption", "method": {"name": "r²SCAN+rVV10 by independent particles, moved to HSE06's gap, without excitons, local fields, phonons or spin–orbit coupling", "program": "dft", "known_error": "In our tests on 54 crystals with direct gaps over 1.2 eV, it missed the refractive index measured below the gap by 3% on average, while Abbe numbers were about a quarter too high, and absorption near the edge was often only half the measured."}, "notes": ["The onsets share the error of HSE06's gap. In our tests on 150 semiconductors to which it gave 1 to 4 eV, HSE06 missed the measured gap by 0.3 eV on average, and was up to about 1 eV too narrow in ionic ones.", "Coordinates of k are in the reciprocal axes of the conventional cell.", "The remaining notes are on the crystal's structure and ground state.", "Nearly all the compounds of Ra from which the hull is built are copies of like elements' compounds, so a missing competing phase is likelier than usual.", "The gap in r²SCAN+rVV10 is typically 20 to 30% too narrow, by our tests."], "caution": "Some of these results are doubtful; see the notes after them.", "structure": {"cell": {"a": 4.442, "c": 21.962}, "sites": [["Ra", "3a", 0, 0, 0], ["Sr", "3b", 0, 0, 0.5], ["S", "6c", 0, 0, 0.2428]], "relaxed_in": "r²SCAN+rVV10", "starting_structure": "a guess, made by putting other elements into another crystal's structure, with its cell estimated from like compounds, by learned potentials and a fit to DFT's volumes"}, "values": {"refractive_index_at_long_wavelengths": 2.09, "electronic_permittivity": 4.36, "refractive_index_at_589_nm": 2.17, "refractive_index_at_589_nm_by_polarisation": {"across c": 2.17, "along c": 2.18}, "birefringence_at_long_wavelengths": 0.009, "birefringence_at_589_nm": 0.014, "abbe_number": 17, "onset_of_direct_absorption_at_1_per_μm_eV": 3.52, "onset_above_band_gap_eV": 0.25, "onset_of_direct_absorption_at_10_per_μm_eV": 3.76, "direct_absorption_at_589_nm_per_μm": 0, "efficiency_of_an_ideal_solar_cell_0.5_μm_thick_by_direct_absorption_percent": 1.1}, "ground_state": {"method": "r²SCAN+rVV10", "program": "dft", "energy_above_hull_meV_per_atom": 28, "magnetic_order": "none"}, "notes_on_the_results": {"notes": ["Every transition is moved up by 0.63 eV, which makes the least direct gap 3.51 eV, as in HSE06. The band gap in HSE06 is 3.26 eV, and without phonons nothing is absorbed between the two.", "The transition across r²SCAN+rVV10's least direct gap, at the zone-boundary point k = (0, 0.5, 1), is allowed: its Kane energy 2|p|²/m is 1.35 eV, as a mean over polarisations (0.64 across c and 2.8 along c). Another strong transition lies only 0.06 eV higher, and isn't counted.", "The polarisations' onsets lie close together: their spread, from where one reaches 1 per μm to where all do, is 0.03 eV.", "Up to 11 eV, the mean ε₂, smoothed by 0.1 eV, has peaks of 6.9 at 7.3 eV and 7.1 at 8.3 eV.", "Spin–orbit coupling, which is left out, narrows the least direct gap by 0.11 eV, and may move the onsets by as much."]}, "run_times": {"this_property": ["HSE06 single point with band energies (4 atoms, 108 k-points, bands at 2 k-points): 9 s on 16 vCPUs (Intel Xeon).", "r²SCAN+rVV10 single point with independent-particle optics, 2 runs (4 atoms, 196 k-points): 15 s (1 k-point for the optics, 20 empty bands) and 4.9 min (33 empty bands, k·p interpolation between the k-points) on 4 vCPUs (Intel Xeon).", "Together these used 23 vCPU-minutes."]}}